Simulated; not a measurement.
{"formula": "Ga3Cl7", "space_group": "Pna2_1", "property": "electric field gradients and quadrupole couplings", "method": {"name": "r²SCAN+rVV10", "program": "dft", "known_error": "In our tests on 74 crystals, 83 quadrupole couplings of various elements lay typically 10% from the measured ones, and within 25% four times in five, though small ones can be far off."}, "notes": ["The gradients are for atoms at rest. Vzz is the tensor's principal value of largest size. A coupling is the size of eQVzz/h, for the isotope's tabulated quadrupole moment Q (Stone, IAEA, INDC(NDS)-0833, 2021). A site's number counts its element's sites in the structure's order.", "The remaining notes are on the crystal's structure and ground state.", "The gap of a halide in r²SCAN+rVV10 is typically 25 to 35% too narrow, by our tests."], "values": {"sites": {"Ga1": {"Vzz_1e21_V_per_m2": -1.66, "asymmetry": 0.42, "isotope": "69Ga", "quadrupole_coupling_size_MHz": 6.88, "highest_NQR_line_MHz": 3.54}, "Ga2": {"Vzz_1e21_V_per_m2": 8.54, "asymmetry": 0.38, "isotope": "69Ga", "quadrupole_coupling_size_MHz": 35.3, "highest_NQR_line_MHz": 18.1}, "Ga3": {"Vzz_1e21_V_per_m2": 6.85, "asymmetry": 0.14, "isotope": "69Ga", "quadrupole_coupling_size_MHz": 28.3, "highest_NQR_line_MHz": 14.2}, "Cl1": {"Vzz_1e21_V_per_m2": 18.2, "asymmetry": 0.15, "Vzz_axis": "towards a neighbouring Ga", "isotope": "35Cl", "quadrupole_coupling_size_MHz": 36.0, "highest_NQR_line_MHz": 18.1}, "Cl2": {"Vzz_1e21_V_per_m2": 17.4, "asymmetry": 0.32, "Vzz_axis": "towards a neighbouring Ga", "isotope": "35Cl", "quadrupole_coupling_size_MHz": 34.4, "highest_NQR_line_MHz": 17.5}, "Cl3": {"Vzz_1e21_V_per_m2": 17.5, "asymmetry": 0.23, "Vzz_axis": "towards a neighbouring Ga", "isotope": "35Cl", "quadrupole_coupling_size_MHz": 34.7, "highest_NQR_line_MHz": 17.5}, "Cl4": {"Vzz_1e21_V_per_m2": 17.2, "asymmetry": 0.41, "Vzz_axis": "towards a neighbouring Ga", "isotope": "35Cl", "quadrupole_coupling_size_MHz": 33.9, "highest_NQR_line_MHz": 17.4}, "Cl5": {"Vzz_1e21_V_per_m2": 17.9, "asymmetry": 0.17, "Vzz_axis": "towards a neighbouring Ga", "isotope": "35Cl", "quadrupole_coupling_size_MHz": 35.3, "highest_NQR_line_MHz": 17.7}, "Cl6": {"Vzz_1e21_V_per_m2": 20.1, "asymmetry": 0.08, "Vzz_axis": "towards a neighbouring Ga", "isotope": "35Cl", "quadrupole_coupling_size_MHz": 39.7, "highest_NQR_line_MHz": 19.9}, "Cl7": {"Vzz_1e21_V_per_m2": -15.2, "asymmetry": 0.72, "Vzz_axis": "at 89° to its shortest bond (to Ga)", "isotope": "35Cl", "quadrupole_coupling_size_MHz": 30.0, "highest_NQR_line_MHz": 16.3}}}, "structure": {"cell": {"a": 11.651, "b": 8.67, "c": 10.446}, "sites": [["Ga", "4a", 0.0956, 0.1377, 0], ["Ga", "4a", 0.1151, 0.6217, 0.1088], ["Ga", "4a", 0.1757, 0.0741, 0.3451], ["Cl", "4a", 0.0012, 0.8067, 0.1621], ["Cl", "4a", 0.0177, 0.1797, 0.2801], ["Cl", "4a", 0.0323, 0.4555, 0.9825], ["Cl", "4a", 0.1542, 0.8712, 0.4651], ["Cl", "4a", 0.2064, 0.545, 0.6887], ["Cl", "4a", 0.2161, 0.5235, 0.2586], ["Cl", "4a", 0.2427, 0.7521, 0.978]], "relaxed_in": "r²SCAN+rVV10", "starting_structure": "a calculated one from the Materials Project"}, "ground_state": {"method": "r²SCAN+rVV10", "program": "dft", "energy_above_hull_meV_per_atom": 14, "magnetic_order": "none"}, "notes_on_the_results": {"notes": ["By Löwdin's projections, Cl1's p orbital along the axis of Vzz holds 1.59 electrons, and the two across it 1.90 each on average; Cl5's p orbital along the axis of Vzz holds 1.60 electrons, and the two across it 1.89 each on average; Cl6's p orbital along the axis of Vzz holds 1.59 electrons, and the two across it 1.91 each on average. These counts move charge from anions to cations, so they compare only between sites with like neighbours, and to about 0.03 electron. In our tests such counts followed large changes of a gradient, but not always those of about 10%."]}, "run_times": {"this_property": ["r²SCAN+rVV10 single point with electric field gradients (40 atoms, 54 k-points): 39 s on 16 vCPUs (Intel Xeon).", "r²SCAN+rVV10 single point (40 atoms, 54 k-points): 77 s on 16 vCPUs (Intel Xeon).", "Together these used 31 vCPU-minutes."]}}